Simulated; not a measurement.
{"formula": "BaCd(SeO4)2", "space_group": "R-3", "property": "Bader charges", "method": {"name": "r²SCAN, with Bader's analysis of the density", "program": "our DFT code", "known_error": "In our tests on over 100 crystals, our DFT code's and VASP's mean charges of an element differed by 0.01 e in the median, and by about 0.3 e at most, in perchlorates, where our DFT code's match a calculation with all the electrons."}, "notes": ["A Bader charge is not an oxidation state: in a salt it's usually smaller, and in an alloy it also counts how the atoms share the space.", "Our own script averages the atoms' charges, and gives any maximum of the density on a bond between two like atoms of a non-metal or metalloid to those atoms.", "The remaining notes are on the crystal's structure and ground state.", "The gap in r²SCAN is typically 20 to 30% too narrow, by our tests."], "values": {"mean_charges_e": {"Ba": 1.7, "Cd": 1.47, "Se": 2.93, "O": -1.13}, "mean_basin_volumes_Å3": {"Ba": 24.1, "Cd": 14.3, "Se": 8.2, "O": 15.1}}, "structure": {"cell": {"a": 5.166, "c": 22.858}, "sites": [["Ba", "3a", 0, 0, 0], ["Cd", "3b", 0, 0, 0.5], ["Se", "6c", 0, 0, 0.2477], ["O", "6c", 0, 0, 0.3198], ["O", "18f", 0.0139, 0.3121, 0.7734]], "relaxed_in": "r²SCAN", "starting_structure": "a calculated one from the Alexandria database"}, "ground_state": {"method": "r²SCAN", "program": "our DFT code", "energy_above_hull_meV_per_atom": 21, "magnetic_order": "none"}, "run_times": {"this_property": ["Our DFT code, r²SCAN single point with Bader charges (12 atoms, 196 k-points): 19 s on 4 vCPUs (Intel Xeon)."]}}